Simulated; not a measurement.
{"series": "Ti in intermetallic compounds, on a host atom's site", "what_changes": "the host", "about": "These values are gathered from the members' own records, and the series may have further members that aren't given here. A pair of members is compared in the methods that have both. The methods disagree on it if two put it in opposite orders, each by more than any stated margin, and it's otherwise too close to tell if one is within that margin. Signs are counted likewise. A percentage is null where the mean size is within the margin. Agreement between methods doesn't show that they're right.", "quantities": [{"quantity": "the solution energy from the guest's element, with the replaced atom going to its own pure element, in eV", "methods_and_checks": [{"for": ["Al₃Sc (Al site)", "Al₃Sc (Sc site)", "ScAl (Al site)", "ScAl (Sc site)", "NiAl (Al site)", "NiAl (Ni site)", "Ni₂Al₃ (Al site)", "Ni₂Al₃ (Ni site)", "CuAl₂ (Al site)", "CuAl₂ (Cu site)", "NbAl₃ (Al site)", "NbAl₃ (Nb site)", "Mo₃Al (Al site)", "Mo₃Al (Mo site)", "RuAl (Al site)", "RuAl (Ru site)", "Ru₂Al₃ (Al site)", "Ru₂Al₃ (Ru site)", "RhAl (Al site)", "RhAl (Rh site)", "OsAl (Al site)", "OsAl (Os site)", "IrAl (Al site)", "IrAl (Ir site)", "PtAl₂ (Al site)", "PtAl₂ (Pt site)", "AuAl₂ (Al site)", "AuAl₂ (Au site)"], "about": "Calculated in the DFT code at 0 K, at r²SCAN's structures, which began from a learned potential's search. The other methods are single points. These solution energies haven't been checked against measurements."}, {"for": ["CoAl (Al site)", "CoAl (Co site)", "Ni₃Al (Al site)", "Ni₃Al (Ni site)"], "about": "The other methods are single points. These solution energies haven't been checked against measurements."}], "members": [{"member": "Al₃Sc (Al site)", "r²SCAN": 0.56, "PBEsol": 0.75, "optB86b-vdW": 0.71}, {"member": "Al₃Sc (Sc site)", "r²SCAN": 0.35, "PBEsol": 0.4, "RPBE": 0.33, "optB86b-vdW": 0.44}, {"member": "ScAl (Al site)", "r²SCAN": 0.25, "PBEsol": 0.62, "RPBE": 0.39, "optB86b-vdW": 0.58}, {"member": "ScAl (Sc site)", "PBEsol": 0.58, "RPBE": 0.54, "optB86b-vdW": 0.61}, {"member": "CoAl (Al site)"}, {"member": "CoAl (Co site)"}, {"member": "NiAl (Al site)", "r²SCAN": 0.43, "PBEsol": 0.39, "RPBE": 0.37, "optB86b-vdW": 0.36}, {"member": "NiAl (Ni site)", "PBEsol": 1.94, "RPBE": 1.76}, {"member": "Ni₂Al₃ (Al site)", "r²SCAN": 0.7, "PBEsol": 0.69, "RPBE": 0.66, "optB86b-vdW": 0.69}, {"member": "Ni₂Al₃ (Ni site)", "r²SCAN": 3.08, "PBEsol": 2.97, "RPBE": 2.75, "optB86b-vdW": 2.89}, {"member": "Ni₃Al (Al site)"}, {"member": "Ni₃Al (Ni site)"}, {"member": "CuAl₂ (Al site)", "r²SCAN": -0.34, "PBEsol": -0.19, "RPBE": -0.19, "optB86b-vdW": -0.2}, {"member": "CuAl₂ (Cu site)", "r²SCAN": 1.36, "PBEsol": 1.22, "RPBE": 1.1, "optB86b-vdW": 1.1}, {"member": "NbAl₃ (Al site)", "r²SCAN": 0.51, "PBEsol": 0.52, "RPBE": 0.49, "optB86b-vdW": 0.5}, {"member": "NbAl₃ (Nb site)", "r²SCAN": 0.27, "PBEsol": 0.14, "RPBE": 0.17, "optB86b-vdW": 0.12}, {"member": "Mo₃Al (Al site)", "r²SCAN": 0.91, "PBEsol": 0.83, "RPBE": 0.83, "optB86b-vdW": 0.78}, {"member": "Mo₃Al (Mo site)", "r²SCAN": -0.42, "PBEsol": -0.4, "RPBE": -0.36, "optB86b-vdW": -0.42}, {"member": "RuAl (Al site)", "r²SCAN": -0.66, "PBEsol": -0.58, "RPBE": -0.54, "optB86b-vdW": -0.62}, {"member": "RuAl (Ru site)", "r²SCAN": -0.04, "PBEsol": 0.13, "optB86b-vdW": 0.06}, {"member": "Ru₂Al₃ (Al site)", "r²SCAN": -0.49, "PBEsol": -0.45, "RPBE": -0.4, "optB86b-vdW": -0.46}, {"member": "Ru₂Al₃ (Ru site)", "r²SCAN": 0.99, "PBEsol": 0.87, "RPBE": 0.94, "optB86b-vdW": 0.92}, {"member": "RhAl (Al site)", "r²SCAN": 0.48, "PBEsol": 0.48, "RPBE": 0.47, "optB86b-vdW": 0.43}, {"member": "RhAl (Rh site)", "r²SCAN": 2.32, "PBEsol": 2.31, "RPBE": 2.22, "optB86b-vdW": 2.25}, {"member": "OsAl (Al site)", "r²SCAN": -0.99, "PBEsol": -0.9, "RPBE": -0.85, "optB86b-vdW": -0.93}, {"member": "OsAl (Os site)", "r²SCAN": -0.26, "PBEsol": -0.21, "RPBE": -0.21, "optB86b-vdW": -0.22}, {"member": "IrAl (Al site)", "note": "Its own record lists a doubt.", "r²SCAN": 0.21, "PBEsol": 0.15, "RPBE": 0.13, "optB86b-vdW": 0.09}, {"member": "IrAl (Ir site)", "note": "Its own record lists a doubt.", "r²SCAN": 1.37, "PBEsol": 1.45, "RPBE": 1.4, "optB86b-vdW": 1.41}, {"member": "PtAl₂ (Al site)", "r²SCAN": 0.45, "PBEsol": 0.51, "RPBE": 0.46, "optB86b-vdW": 0.51}, {"member": "PtAl₂ (Pt site)", "r²SCAN": 4.6, "PBEsol": 4.35, "RPBE": 4.21, "optB86b-vdW": 4.27}, {"member": "AuAl₂ (Al site)", "r²SCAN": 0.49, "PBEsol": 0.58, "RPBE": 0.53, "optB86b-vdW": 0.58}, {"member": "AuAl₂ (Au site)", "r²SCAN": 3.66, "PBEsol": 3.6, "RPBE": 3.28, "optB86b-vdW": 3.39}]}, {"quantity": "the migration barrier of the guest and a vacancy as a pair, along the easiest direction, in eV"}, {"quantity": "the activation energy at a fixed concentration of vacancies, in eV"}, {"quantity": "the binding energy of the lowest pair of the guest and a vacancy, positive where they attract, in eV"}]}